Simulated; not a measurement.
{"defect": "interstitial H", "place": "0.1 Å into the amorphous Al₂O₃ from interface 1, orthorhombic Hf₀.₅Zr₀.₅O₂(100) under amorphous Al₂O₃", "stack": "orthorhombic Hf₀.₅Zr₀.₅O₂(100) on amorphous Al₂O₃", "series": ["interstitial H in a stack of orthorhombic Hf₀.₅Zr₀.₅O₂(100) on amorphous Al₂O₃, by its depth at interface 1, orthorhombic Hf₀.₅Zr₀.₅O₂(100) under amorphous Al₂O₃"], "model": "The clean cell has 285 atoms and is 11.3 × 11.3 Å in the plane. It repeats 13 Å of orthorhombic Hf₀.₅Zr₀.₅O₂ and 11 Å of amorphous Al₂O₃, with no vacuum. The periodic stack has 13 Å of orthorhombic Hf₀.₅Zr₀.₅O₂(100), at its own lattice, and 11 Å of amorphous Al₂O₃, with two abrupt interfaces and no hydrogen. The crystal's longest axis is normal to the interfaces, so it is polarised along them, and not across them. The glass was melted and quenched between the crystal's faces, with springs to keep the crystal whole, on the learned potential NEP89, and then annealed on the learned potential PET-MAD, while a restraint kept the layers from polarising along the normal. This one was chosen from 8 that r²SCAN relaxed, by their energies, gaps, built-in fields and odd coordinations. It was made with Hf, of which Zr then replaced half, in an ordered pattern. r²SCAN aged it by keeping whichever of 322 local disturbances lowered it, and relaxed its atoms and its period. The disorder of so small a cell leaves a built-in field of about 0.3 V/nm in the orthorhombic Hf₀.₅Zr₀.₅O₂, in r²SCAN. It is one model of many possible local structures.", "method": "Plane-wave PAW DFT in our DFT code, with waves that fade out about a cutoff of 510 eV and end at 561, the one k-point (¼, ¼, ¼) and 0.01 eV of Gaussian smearing. The meta-GGA r²SCAN and the screened hybrid HSE06 each relaxed all the atoms, at a fixed lattice. The learned potential PET-MAD, which knows no charge, relaxed 70 starts near this site and proposed 32 forms. Rough neutral single points, and then the relaxed states' orbitals, suggested which charges could be stable with the Fermi level between about 0.0 and 5.8 eV on HSE06's scale below. No charge past ±4 was tried, nor past ±2 in a cell that differs from the clean one only by an O atom or an added H. r²SCAN relaxed the likeliest forms, and some that were built by rule, with the charge +1, 0 or −1. In each charge that it held, it also relaxed any new form among the lowest two that another learned potential found from those forms and 32 or more distortions. That search had two rounds, whose starts and forms are counted together, repeats included. The second had more and other distortions, and handed up to twice as many forms to r²SCAN. HSE06 relaxed the lowest of them and further starts, with the charge +1, 0 or −1. Each charge's lowest state was then solved again, in every functional, with a free spin and a search for lower electronic states. A charge counts only if it stays at the defect. Its periodic images are removed by this study's own solution of Komsa and Pasquarello's model, with a Gaussian charge and a fitted dipole between layers of calculated permittivity, lined up at the far atoms. As a check, HSE06 relaxed each state again in a cell of twice the area, without that search. A layer's band edges are calculated apart, in the same functional on a k-mesh, and lined up by the potential at its inner atoms. They are the bulk material's, and lack a thin layer's confinement, though a monolayer's are those of the lone sheet. A crystal's have r²SCAN's shift from spin–orbit coupling, which nothing else has, and a glass's lie in the tails of its bands. No energy has vibrations or temperature.", "known_errors": "Against 10 measured levels of dangling bonds at Si and SiC under SiO₂, HSE06 was 0.58 eV off on average (28% of the gap). That failed our check, as it did no better between like cases than predicting no change. On Si its +1/0 levels were on average 0.31 eV too low (28%), and its 0/−1 levels 0.13 eV too high (12%). On SiC those of a C adatom over a second-layer C, which may not be the measured centre, were 2.01 eV too high (62%). Against 46 measured levels of main-group defects in bulk crystals, placed in the middle of such stacks' channels, HSE06 gave a value for 43, and was 0.13 eV off on average (7% of the gap). That missed our marks, but beat predicting no change between like cases. Against 24 measured levels of transition metals placed likewise, HSE06 was 0.18 eV off on average (13% of the gap). That passed our check. Against 9 measured levels in insulators, which are less surely assigned, HSE06 gave a value for 7, and was 0.54 eV off on average (8% of the insulator's calculated gap), mostly too low. That missed our marks, but beat predicting no change between like cases. Against 36 measured valence offsets at insulators, HSE06 was 0.73 eV off on average (36% of their size), mostly too low. That missed our marks, but beat predicting no change between like cases. HSE06's isotropic hyperfine couplings were a median of 22% from 9 measured ones. That missed our marks, but beat predicting no change between like cases. A 4×4 k-mesh moved r²SCAN's formation energies of seven defects by up to 0.03 eV (about 1%) in a stack on Si that is 12 Å wide, and a Si vacancy's by 0.18 eV (about 5%) in one of 11 Å. The search for forms had one round unless the method says two, and it can miss a lower one, above all in a glass. After one round, a harder search put some charge over 0.1 eV lower in r²SCAN in 18 of 70 random defects, by 0.55 eV on average (19% of those formation energies) and up to 1.3. After two, a third round did so in 8 of 50 others, by 0.47 eV on average (23% of those formation energies) and up to 1.0. A state with fewer than two unpaired electrons had our DFT code's light search for lower electronic states, and its standard one lowered none of 180 such states. In 139 defects, VASP's r²SCAN levels on the same structures differed by 0.02 eV on average (0.8% of the first layer's HSE06 gap).", "notes": ["In HSE06's charge 0 the H is no atom or hydride, but still a proton on an anion, and each electron beyond charge +1 lies on the stack's own atoms beside it.", "In charge −1 it lies 4.0 Å into the amorphous Al₂O₃ from interface 1, orthorhombic Hf₀.₅Zr₀.₅O₂(100) under amorphous Al₂O₃.", "In HSE06 the valence band of amorphous Al₂O₃ reaches into the gap of orthorhombic Hf₀.₅Zr₀.₅O₂, to 0.34 eV, so a level or a Fermi level under that lies in that band."], "conventions": "Edges, levels and orbitals count from each functional's own valence edge of orthorhombic Hf₀.₅Zr₀.₅O₂, where that layer comes nearest to the defect. A formation energy has the Fermi level there, and exchanges atoms with H₂ molecules. Atoms keep their numbers in the clean stack. The near atoms' places count from the defect's centre, with z across the layers. Each is at its periodic image nearest that, so a bond may cross the cell's edge. An IAO charge is an atom's charge in our DFT code's intrinsic atomic orbitals. A distortion includes any shift of whole layers against each other, which so small a cell can exaggerate.", "band_edges_eV": {"HSE06": {"orthorhombic Hf₀.₅Zr₀.₅O₂": {"valence": 0.0, "conduction": 5.57}, "amorphous Al₂O₃": {"valence": 0.34, "conduction": 5.77}}, "HISS": {"orthorhombic Hf₀.₅Zr₀.₅O₂": {"valence": 0.0, "conduction": 6.44}, "amorphous Al₂O₃": {"valence": 0.34, "conduction": 6.84}}, "TASK": {"orthorhombic Hf₀.₅Zr₀.₅O₂": {"valence": 0.0, "conduction": 5.2}, "amorphous Al₂O₃": {"valence": 0.44, "conduction": 6.56}}, "r²SCAN": {"orthorhombic Hf₀.₅Zr₀.₅O₂": {"valence": 0.0, "conduction": 4.45}, "amorphous Al₂O₃": {"valence": 0.42, "conduction": 4.8}}, "G₀W₀ from HSE06, in the bulk crystal, on HSE06's scale, with no like correction to the defect's levels": {"known_error": "G₀W₀'s edges aren't shown to be better than the hybrids'. It has no vertex terms or vibrations, its gap of Si is 1.41 eV, or 26% over the 1.12 measured at room temperature, and a start from r²SCAN made seven crystals' gaps 6 to 15% narrower.", "orthorhombic Hf₀.₅Zr₀.₅O₂": {"valence": -0.77, "conduction": 5.62}}}, "lowest held charges as the Fermi level rises through the gap of orthorhombic Hf₀.₅Zr₀.₅O₂": {"HSE06": ["+1", "−1"], "HISS": ["+1", "−1"], "TASK": ["+1", "−1"], "r²SCAN": ["+1", "−1"]}, "charge_transition_levels": [{"charges": "+1/0", "eV": {"HSE06": 5.13, "HISS": 5.85, "TASK": 4.83, "r²SCAN": 4.32}, "against orthorhombic Hf₀.₅Zr₀.₅O₂": {"in the gap": ["HSE06", "HISS", "TASK", "r²SCAN"]}, "in_HSE06": {"both_charges_can_be_the_lowest": false, "mass_weighted_distortion_angstrom_root_u": 4.0, "note": "The two charges differ in their bonds, so the distortion and any relaxation energy include that rebonding, which may have a barrier.", "from the edges of orthorhombic Hf₀.₅Zr₀.₅O₂, eV": {"over_valence": 5.13, "under_conduction": 0.43}, "from the edges of amorphous Al₂O₃, eV": {"over_valence": 4.8, "under_conduction": 0.64}, "at the fixed atoms of charge 0": {"vertical_level_eV": 3.83, "relaxation_energy_eV": 1.3}, "eV in a cell of twice the area": 5.14}}, {"charges": "+1/−1", "eV": {"HSE06": 4.06, "HISS": 4.74, "TASK": 3.42, "r²SCAN": 3.22}, "against orthorhombic Hf₀.₅Zr₀.₅O₂": {"in the gap": ["HSE06", "HISS", "TASK", "r²SCAN"]}, "in_HSE06": {"both_charges_can_be_the_lowest": true, "mass_weighted_distortion_angstrom_root_u": 7.9, "note": "The two charges differ in their bonds, so the distortion and any relaxation energy include that rebonding, which may have a barrier.", "from the edges of orthorhombic Hf₀.₅Zr₀.₅O₂, eV": {"over_valence": 4.06, "under_conduction": 1.51}, "from the edges of amorphous Al₂O₃, eV": {"over_valence": 3.72, "under_conduction": 1.72}, "eV in a cell of twice the area": 4.11}}, {"charges": "0/−1", "eV": {"HSE06": 2.99, "HISS": 3.64, "TASK": 2.01, "r²SCAN": 2.12}, "against orthorhombic Hf₀.₅Zr₀.₅O₂": {"in the gap": ["HSE06", "HISS", "TASK", "r²SCAN"]}, "in_HSE06": {"both_charges_can_be_the_lowest": false, "mass_weighted_distortion_angstrom_root_u": 8.3, "note": "The two charges differ in their bonds, so the distortion and any relaxation energy include that rebonding, which may have a barrier.", "from the edges of orthorhombic Hf₀.₅Zr₀.₅O₂, eV": {"over_valence": 2.99, "under_conduction": 2.58}, "from the edges of amorphous Al₂O₃, eV": {"over_valence": 2.65, "under_conduction": 2.79}, "at the fixed atoms of charge −1": {"vertical_level_eV": 0.46, "relaxation_energy_eV": 2.53}, "eV in a cell of twice the area": 3.08}}], "U = E(q+1) + E(q−1) − 2E(q), in eV, by q": {"0": {"HSE06": -2.15, "HISS": -2.21, "TASK": -2.82, "r²SCAN": -2.2}}, "charge_states": [{"charge": "+1", "formation_energy_eV": {"HSE06": -3.14, "HISS": -3.78, "r²SCAN": -2.3}, "in_HSE06": {"net_spin_moment_mu_B": 0, "atoms": [{"atom": "H286", "bonds_angstrom": {"O274": 0.981}, "iao_charge": 0.38}], "new_bonds_angstrom": {"O274–H286": 0.98}, "largest_move_of_a_host_atom_angstrom": {"within 5 Å": 0.2, "beyond": 0.15}, "included_correction_for_periodic_images_eV": 0.06, "near_atoms_angstrom": {"H286": [0.03, 0.09, 0.06], "O274": [-0.92, 0.32, -0.04], "O235": [1.06, -1.15, -0.6], "Zr41": [-0.72, -1.37, -1.74], "Al192": [-1.69, 0.43, 1.64], "Al172": [0.88, 2.05, 1.51], "O261": [0.35, 2.7, -0.15], "O223": [2.26, 1.01, 1.19], "O233": [-1.25, -1.21, 2.17], "O228": [-0.38, 1.28, 2.49], "Hf47": [-1.48, 2.08, -1.36], "Al167": [1.61, -2.37, 0.64], "O120": [-1.26, 0.46, -2.66], "O145": [-2.26, -1.96, -0.35], "O122": [1.79, 1.23, -2.11], "O236": [1.45, -1.5, 2.29], "Hf50": [2.8, -0.33, -1.42]}}, "change of HSE06's formation energy in a cell of twice the area, eV": -0.01, "higher_forms_without_the_electronic_search": {"r²SCAN": [{"eV_higher": 0.1, "net_spin_moment_mu_B": 0, "new_bonds_angstrom": {"O235–H286": 0.99}}, {"eV_higher": 0.31, "net_spin_moment_mu_B": 0, "new_bonds_angstrom": {"Al201–O284": 2.22, "O243–H286": 0.97}, "broken_bonds_angstrom": {"Al201–O243": 2.69}}, {"eV_higher": 0.52, "net_spin_moment_mu_B": 0, "new_bonds_angstrom": {"O223–H286": 1.0}, "broken_bonds_angstrom": {"Al188–O223": 2.47}}, {"eV_higher": 0.7, "net_spin_moment_mu_B": 0, "new_bonds_angstrom": {"O236–H286": 0.98}, "broken_bonds_angstrom": {"Hf50–O140": 3.09}}, {"eV_higher": 0.78, "net_spin_moment_mu_B": 0, "new_bonds_angstrom": {"Hf47–H286": 2.31, "O261–H286": 1.02}}]}}, {"charge": "0", "formation_energy_eV": {"HSE06": 1.99, "HISS": 2.07, "r²SCAN": 2.02}, "in_HSE06": {"net_spin_moment_mu_B": 1, "atoms": [{"atom": "H286", "bonds_angstrom": {"O274": 0.991, "Zr41": 2.426}, "bond_angles_degrees": [86.1], "iao_charge": 0.38}, {"atom": "Zr41", "bonds_angstrom": {"O129": 2.057, "O120": 2.136, "O108": 2.18, "O145": 2.192, "O235": 2.198, "O100": 2.25, "H286": 2.426}, "iao_charge": 1.36, "iao_charge_in_the_clean_stack": 1.66}], "new_bonds_angstrom": {"Zr41–H286": 2.43, "O274–H286": 0.99}, "largest_move_of_a_host_atom_angstrom": {"within 5 Å": 0.36, "beyond": 0.11}, "hirshfeld_spins": {"Zr41": 0.47, "Hf37": 0.15}, "hyperfine_couplings_MHz": [{"atom": "Zr41", "isotope": "Zr-91", "isotropic": 28.5, "principal_values": [2.9, 29.9, 52.7]}, {"atom": "Hf48", "isotope": "Hf-177", "isotropic": 39.8, "principal_values": [38.4, 40.3, 40.8]}, {"atom": "O108", "isotope": "O-17", "isotropic": -4.2, "principal_values": [-18.5, 2.3, 3.7]}, {"atom": "O100", "isotope": "O-17", "isotropic": -7.2, "principal_values": [-16.2, -2.9, -2.5]}], "localised_orbitals": [{"eV": 4.18, "spin": "up", "filling": 1.0, "share_on_the_near_atoms": 0.5, "largest_shares": {"Zr41": 0.41, "Hf37": 0.11, "O108": 0.09, "O100": 0.06}}], "included_correction_for_periodic_images_eV": 0.0, "near_atoms_angstrom": {"H286": [0.0, 0.0, 0.0], "O274": [-0.91, 0.38, -0.02], "O235": [1.05, -1.13, -0.57], "Al192": [-1.69, 0.43, 1.62], "Zr41": [-0.74, -1.43, -1.81], "Al172": [0.85, 2.05, 1.51], "O261": [0.34, 2.73, -0.14], "O223": [2.25, 1.03, 1.23], "O233": [-1.24, -1.2, 2.17], "O228": [-0.4, 1.29, 2.51], "Hf47": [-1.49, 2.05, -1.36], "Al167": [1.61, -2.35, 0.64], "O145": [-2.26, -1.94, -0.31], "O120": [-1.27, 0.44, -2.69], "O122": [1.78, 1.28, -2.1], "O236": [1.46, -1.49, 2.3], "Hf50": [2.74, -0.33, -1.46], "O100": [0.94, -0.97, -3.24], "O129": [-0.49, -3.44, -2.16], "O108": [-2.62, -1.88, -2.83]}}, "change of HSE06's formation energy in a cell of twice the area, eV": -0.01, "higher_forms_without_the_electronic_search": {"r²SCAN": [{"eV_higher": 0.38, "net_spin_moment_mu_B": 1}, {"eV_higher": 0.7, "net_spin_moment_mu_B": 1}]}}, {"charge": "−1", "formation_energy_eV": {"HSE06": 4.98, "HISS": 5.71, "r²SCAN": 4.14}, "in_HSE06": {"net_spin_moment_mu_B": 0, "atoms": [{"atom": "H286", "bonds_angstrom": {"Al171": 1.581, "Al185": 1.665}, "bond_angles_degrees": [144.3], "iao_charge": -0.29}], "new_bonds_angstrom": {"Al171–H286": 1.58, "Al177–O267": 2.29, "Al184–O230": 2.17, "Al185–H286": 1.66}, "largest_move_of_a_host_atom_angstrom": {"within 5 Å": 0.58, "beyond": 0.18}, "localised_orbitals": [{"eV": 0.93, "spin": "both", "filling": 1.0, "share_on_the_near_atoms": 0.81, "largest_shares": {"H286": 0.31, "O243": 0.12, "O230": 0.11, "O236": 0.08}}], "included_correction_for_periodic_images_eV": 0.08, "near_atoms_angstrom": {"O274": [-1.0, 0.35, -0.21], "O235": [1.13, -1.27, -0.67], "Zr41": [-0.7, -1.21, -1.64], "Al192": [-1.63, 0.4, 1.44], "Al172": [0.87, 1.98, 1.48], "O233": [-1.2, -1.19, 2.13], "O261": [0.36, 2.7, -0.15], "O223": [2.31, 0.97, 1.24], "O228": [-0.44, 1.28, 2.44], "Hf47": [-1.44, 2.05, -1.34], "O145": [-2.19, -1.99, -0.32], "Al167": [1.65, -2.43, 0.61], "O122": [1.79, 1.22, -2.12], "O120": [-1.26, 0.51, -2.76], "O236": [1.51, -1.64, 2.21], "Hf50": [2.79, -0.33, -1.41], "Al171": [0.1, -1.24, 3.41], "H286": [1.19, -0.18, 3.84], "Al185": [2.11, 0.36, 5.12]}}, "change of HSE06's formation energy in a cell of twice the area, eV": 0.09, "higher_forms_without_the_electronic_search": {"HSE06": [{"eV_higher": 0.05, "net_spin_moment_mu_B": 0, "new_bonds_angstrom": {"Hf50–O223": 2.3, "Al172–H286": 1.7, "Al196–H286": 1.86}}], "r²SCAN": [{"eV_higher": 0.09, "net_spin_moment_mu_B": 0, "new_bonds_angstrom": {"Hf50–O223": 2.31, "Al172–H286": 1.7, "Al196–H286": 1.86}}, {"eV_higher": 0.46, "net_spin_moment_mu_B": 0, "new_bonds_angstrom": {"O146–Al161": 2.0, "Al170–H286": 1.75, "Al172–H286": 1.76, "Al195–O217": 2.0, "Al197–H286": 1.9}, "broken_bonds_angstrom": {"O149–Al161": 2.77}}, {"eV_higher": 0.52, "net_spin_moment_mu_B": 0, "new_bonds_angstrom": {"Zr34–O122": 2.71, "Hf36–H286": 2.04, "Zr41–H286": 1.99, "Hf47–H286": 2.16}}, {"eV_higher": 0.87, "net_spin_moment_mu_B": 0, "new_bonds_angstrom": {"Zr41–H286": 1.87, "Al165–H286": 1.61}}, {"eV_higher": 1.1, "net_spin_moment_mu_B": 0, "new_bonds_angstrom": {"Al171–O228": 2.21, "Al179–H286": 1.81, "Al192–H286": 1.7}}, {"eV_higher": 1.37, "net_spin_moment_mu_B": 0, "new_bonds_angstrom": {"Hf50–H286": 1.98, "Al172–H286": 1.83}}, {"eV_higher": 1.42, "net_spin_moment_mu_B": 0, "new_bonds_angstrom": {"Al172–H286": 1.59, "Al192–H286": 1.79}}, {"eV_higher": 2.16, "net_spin_moment_mu_B": 0, "new_bonds_angstrom": {"Hf50–O100": 2.33, "O274–H286": 1.0}}]}}], "agreement_of_the_functionals": {"formation_energies_of_one_sign": "3 of 3"}, "run_times": ["r²SCAN relaxation in our DFT code, 2 runs (285 to 286 atoms): 179 to 324 s each on 16 vCPUs (AMD EPYC, Intel Xeon 6975P-C).", "search of the defect's forms with the learned potential PET-MAD, 2 runs (286 atoms): 383 to 505 s each on 16 vCPUs (Intel Xeon).", "r²SCAN single point with a search for lower states in our DFT code (285 atoms): 318 s on 16 vCPUs (AMD EPYC).", "r²SCAN rough single points on the proposed forms in our DFT code, 6 runs (286 atoms): 145 to 222 s each on 16 vCPUs (AMD EPYC, AMD EPYC 9755, Intel Xeon).", "r²SCAN relaxation in our DFT code, 27 runs (285 to 286 atoms): 13 to 40 s each on one H100.", "relaxations with a learned potential, and not DFT, 6 runs (286 atoms): 10 to 28 s each on one shared H100.", "r²SCAN single point with a search for lower states in our DFT code, 5 runs (286 atoms): 16 to 18 s each on one H100.", "HSE06 relaxation in our DFT code (285 atoms): 685 s on 16 vCPUs (AMD EPYC).", "HSE06 single point with a search for lower states in our DFT code (285 atoms): 51 s on one H200.", "HSE06 relaxation in our DFT code, 8 runs (286 to 571 atoms): 19 to 125 s each on one H100.", "HSE06 single point with a search for lower states in our DFT code, 5 runs (286 atoms): 52 to 138 s each on one H100.", "HISS single point with a search for lower states in our DFT code, 3 runs (286 atoms): 70 s each on one H100.", "HISS single point with a search for lower states in our DFT code (285 atoms): 72 s on one H200.", "TASK single point with a search for lower states in our DFT code, 3 runs (286 atoms): 17 to 20 s each on one H100.", "TASK single point with a search for lower states in our DFT code (285 atoms): 287 s on 16 vCPUs (AMD EPYC)."]}